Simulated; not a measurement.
{"formula": "K2Ca(TeO3)2", "space_group": "R-3m", "property": "electric field gradients and quadrupole couplings", "method": {"name": "r²SCAN", "program": "dft", "known_error": "In our tests on 74 crystals, 83 quadrupole couplings of various elements lay typically 10% from the measured ones, and within 25% four times in five, though small ones can be far off."}, "notes": ["The gradients are for atoms at rest. Vzz is the tensor's principal value of largest size. A coupling is the size of eQVzz/h, for the isotope's tabulated quadrupole moment Q (Stone, IAEA, INDC(NDS)-0833, 2021).", "Spin–orbit coupling is left out, which can move the gradients at and beside Te. In our tests it moved some heavy elements' by next to nothing, and Bi's in Bi₂Se₃ by over half.", "The remaining notes are on the crystal's structure and ground state.", "The gap in r²SCAN is typically 20 to 30% too narrow, by our tests."], "structure": {"cell": {"a": 6.043, "c": 19.194}, "sites": [["K", "6c", 0, 0, 0.1874], ["Ca", "3a", 0, 0, 0], ["Te", "6c", 0, 0, 0.3718], ["O", "18h", 0.1609, 0.8391, 0.587]], "relaxed_in": "r²SCAN", "starting_structure": "a calculated one, made by putting other elements into a structure from the Materials Project or the Crystallography Open Database and relaxing it with the learned potential PET-OMat"}, "values": {"sites": {"K": {"Vzz_1e21_V_per_m2": -0.96, "asymmetry": 0.0, "Vzz_axis": "along c", "isotope": "39K", "quadrupole_coupling_size_MHz": 1.41, "highest_NQR_line_MHz": 0.703}, "Ca": {"Vzz_1e21_V_per_m2": -1.77, "asymmetry": 0.0, "isotope": "43Ca", "quadrupole_coupling_size_MHz": 1.74, "highest_NQR_line_MHz": 0.373}, "Te": {"Vzz_1e21_V_per_m2": -38.5, "asymmetry": 0.0}, "O": {"Vzz_1e21_V_per_m2": 10.3, "asymmetry": 0.17, "isotope": "17O", "quadrupole_coupling_size_MHz": 6.37, "highest_NQR_line_MHz": 1.9}}}, "ground_state": {"method": "r²SCAN", "program": "dft", "energy_above_hull_meV_per_atom": 32, "magnetic_order": "none"}, "run_times": {"this_property": ["r²SCAN single point with electric field gradients (11 atoms, 200 k-points): 9 s on 4 vCPUs (Intel Xeon)."]}}